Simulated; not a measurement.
{"formula": "SrSn4Se8", "space_group": "R-3m", "property": "Mössbauer parameters", "of": {"nucleus": "119Sn"}, "method": {"name": "r²SCAN+rVV10", "program": "dft", "known_error": "In our tests its isomer shifts missed 27 measured ones by 0.12 mm/s on average, and its splittings were typically a quarter off, and too large for tin(II)."}, "notes": ["The parameters are for atoms at rest. Velocities are for the γ ray of 23.87 keV. The splitting has the sign of eQVzz, for the excited level's tabulated quadrupole moment Q of −132 mb (Stone, IAEA, INDC(NDS)-0833, 2021). A site's number counts its element's sites in the structure's order.", "The isomer shift is against CaSnO₃ or SnO₂, from the density at the nucleus by a straight line that is fitted to the measured shifts of 27 sites. How well it ranks similar crystals hasn't been tested.", "Spin–orbit coupling is left out, which can move the gradients at and beside Sn. In our tests it moved some heavy elements' by next to nothing, and Bi's in Bi₂Se₃ by over half."], "values": {"sites": {"Sn1": {"isomer_shift_mm_per_s": 2.98, "quadrupole_splitting_mm_per_s": -0.05, "Vzz_1e21_V_per_m2": 0.54, "asymmetry": 0, "Vzz_axis": "along c"}, "Sn2": {"isomer_shift_mm_per_s": 1.76, "quadrupole_splitting_mm_per_s": 0.15, "Vzz_1e21_V_per_m2": -1.75, "asymmetry": 0.64, "Vzz_axis": "towards a neighbouring Se"}}, "mean_isomer_shift_mm_per_s": 2.07}, "structure": {"cell": {"a": 7.835, "c": 22.345}, "sites": [["Sr", "3a", 0, 0, 0], ["Sn", "3b", 0, 0, 0.5], ["Sn", "9d", 0.5, 0, 0.5], ["Se", "6c", 0, 0, 0.2368], ["Se", "18h", 0.164, 0.836, 0.0951]], "relaxed_in": "r²SCAN+rVV10", "starting_structure": "a calculated one from the Alexandria database"}, "ground_state": {"method": "r²SCAN+rVV10", "program": "dft", "energy_above_hull_meV_per_atom": 84, "magnetic_order": "none"}, "notes_on_the_results": {"notes": ["By Löwdin's projections, Sn1's valence shell holds 1.63 s and 1.85 p electrons, of which the p orbital along the axis of Vzz holds 0.62 electrons, and the two across it 0.61 each on average; Sn2's valence shell holds 1.36 s and 2.01 p electrons, of which the p orbital along the axis of Vzz holds 0.68 electrons, and the two across it 0.67 each on average. These counts move charge from anions to cations, so they compare only between sites with like neighbours, and to about 0.03 electron. In our tests an imbalance of under 0.2 electron followed the gradient poorly. In a few test crystals an s electron was worth about +3.6 mm/s of shift, and a p electron −0.4."]}, "run_times": {"this_property": ["r²SCAN+rVV10 single point with electric field gradients, 2 runs (13 atoms): 8 s (245 k-points) and 15 s (448 k-points) on 16 vCPUs (AMD EPYC).", "r²SCAN+rVV10 single point (13 atoms, 245 k-points): 17 s on 16 vCPUs (AMD EPYC).", "Together these used 11 vCPU-minutes."]}}